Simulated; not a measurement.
{"formula": "CuS", "space_group": "P6_3/mmc", "property": "the optical frequencies, with the atoms that move in each", "method": {"name": "lattice dynamics at Γ, starting from the crystal as relaxed in revPBE+D3", "program": "our DFT code", "run_in": "revPBE+D3", "as_run": ["Our DFT code calculated the vibrations at Γ by perturbation theory in revPBE+D3, for the relaxed crystal."], "in_general": "The harmonic frequencies at the zone centre of the primitive cell are calculated in the ground state's own method and magnetic order, for a metal or an insulator. They leave out the longitudinal shift, anharmonicity and the rest of the zone, so they can't show that a crystal is stable. Against 15 or more crystals' measurements, r²SCAN's and HSE06's highest frequency was typically 2 or 3% off, more if soft. Our DFT code gives the force constants, or VASP the forces on displaced atoms, from which our own scripts take them. The scripts impose the crystal's symmetry and the acoustic sum rule, and find the modes."}, "notes": ["Our DFT code calculated the vibrations at Γ by perturbation theory in revPBE+D3, for the relaxed crystal."], "caution": "Some of these results are doubtful; see the notes after them.", "values": {"lowest_optical_vibration_at_Γ_in_cm⁻¹": -48, "highest_vibration_at_Γ_without_the_longitudinal_shift_in_cm⁻¹": 465}, "structure": {"cell": {"a": 3.732, "c": 16.081}, "sites": [["Cu", "2c", "1/3", "2/3", 0.25], ["Cu", "4f", "1/3", "2/3", 0.607], ["S", "2d", "1/3", "2/3", 0.75], ["S", "4e", 0, 0, 0.0651]], "relaxed_in": "revPBE+D3", "starting_structure": "a measured one from the Crystallography Open Database"}, "notes_on_the_results": {"notes": ["Optical vibrations at Γ in cm⁻¹, each with the element that has the largest share of its kinetic energy: 48i (91% Cu), 43i (98% Cu), 35i (×2, 67% Cu), 34i (×2, 68% Cu), 20 (×2, 68% Cu), 61 (×2, 75% Cu), 62 (×2, 74% Cu), 108 (85% Cu), 127 (73% Cu), 163 (100% Cu), 210 (67% S), 220 (73% S), 271 (×2, 68% S), 271 (×2, 68% S), 285 (×2, 75% S), 286 (×2, 75% S), 301 (82% S), 309 (90% S), 386 (×2, 66% S), 387 (×2, 66% S), 461 (100% S), 465 (100% S).", "An imaginary frequency means that in revPBE+D3 the crystal would distort along that vibration. Moving the atoms along the vibration at 48i cm⁻¹ would lower the space group to P6_3mc.", "By site, the lowest vibration's kinetic energy is 76% Cu1 and 14% Cu2.", "With an imaginary vibration, no element's frequency in step with its copies is given, nor the root mean square of all."], "on_the_method": {"caveats": ["An imaginary frequency means that in revPBE+D3 the crystal would distort along that vibration."]}}, "run_times": {"this_calculation": ["Our DFT code, revPBE+D3 DFPT Γ-point phonons with their ground state (12 atoms, 507 k-points): 2.0 min on 16 vCPUs (AMD EPYC)."]}}